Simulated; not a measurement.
{"formula": "CrAs", "space_group": "P6_3/mmc", "property": "relaxed structure and ground state", "method": {"name": "LAK", "program": "VASP 6.6.1", "in_general": "The crystal is relaxed with density functional theory in VASP, a plane-wave PAW code, using LAK, a meta-GGA functional, with spin. DFT starts from a learned potential's guess (PET-MAD or PET-OMat) where that lies near the starting structure, and from the starting structure too where the guess goes far. A few collinear magnetic orders are tried wherever a moment survives, and the relaxation keeps the starting symmetry unless such an order lowers it. All this is at 0 K, for perfectly ordered crystals, without zero-point energy, spin–orbit coupling, a Hubbard U or long-range dispersion forces. VASP gives the energies, forces and stresses, and our own optimiser moves the atoms and the cell, with the stress corrected for the finite cutoff."}, "structure": {"cell": {"a": 3.809, "c": 5.565}, "sites": [["Cr", "2a", 0, 0, 0], ["As", "2c", "1/3", "2/3", 0.25]], "relaxed_in": "LAK", "starting_structure": "a measured one from the Crystallography Open Database", "before_relaxation": {"space_group": "Pnma", "cell": {"a": 5.741, "b": 3.486, "c": 6.222}, "sites": [["Cr", "4c", 0.01, 0.25, 0.19], ["As", "4c", 0.2, 0.25, 0.58]]}}, "values": {"volume_Å3_per_atom": 17.48, "density_g_per_cm3": 6.03, "formation_energy_eV_per_atom": -0.308, "band_gap_eV": 0.0, "magnetic_order": "antiferromagnetic", "net_spin_moment_μB_per_formula_unit": 0.0, "largest_atomic_spin_moment_μB": 2.92}, "measured": ["The calculation began from the structure of COD 9008929 (Wyckoff, Crystal Structures, volume 1, 1963)."], "notes_on_the_results": {"notes": ["Relaxed CrAs: space group P6_3/mmc, 4 atoms in the primitive cell, 17.48 Å³ per atom, 6.03 g/cm³", "The crystal began in space group Pnma with 8 atoms in the primitive cell, and ended within 0.03 Å of this higher symmetry.", "Neighbours: Cr has 6 As at 2.60 Å and 2 Cr at 2.78 Å [CrAs₆ octahedron, angles 86 to 94°]. As has 6 Cr at 2.60 Å.", "Formation energy: −0.308 eV per atom, from antiferromagnetic bcc Cr (space group Im-3m) and grey As (space group R-3m).", "Magnetism: antiferromagnetic, with no net moment. Spins are opposed in all of the Cr–Cr pairs at 2.78 Å and in none at 3.81 Å. The spins form alternating (001) layers, 2.8 Å apart. The moments within atomic spheres, whose radii are about 0.4 of each atom's shortest bond and so grow with it, are Cr ±2.92 μB.", "This is the lowest state found from 26 collinear starts. On one structure close to the final one, rougher runs with fewer k-points give the states these energies in meV per Cr, by the share of Cr–Cr pairs that are opposed: this order (all at 2.78 Å and none at 3.81 Å), −116; all at 2.78 Å and 2/3 at 3.81 Å, −41; half at 2.78 Å and 2/3 at 3.81 Å, −12.1; parallel, 0. With each relaxed and with the full k-points, this state lies 27 meV per Cr below parallel spins. The list leaves out further states, from +70 up.", "Band gap (LAK): none, so it is a metal. Its electrons could fill whole bands, but these overlap the next by at least 0.98 eV. The density of states at the Fermi level, averaged over about 0.1 eV, is 0.23 per eV per atom."]}, "run_times": {"this_calculation": ["VASP, LAK single point, 19 runs (8 atoms, spin-polarised, light settings): from 3.8 min (168 k-points) to 12 min (192 k-points) on 4 vCPUs (Intel Xeon), summing to 1.9 h.", "VASP, LAK single point, 17 runs (spin-polarised): from 2.1 min (8 atoms, 168 k-points, light settings) to 30 min (16 atoms, 105 k-points, light settings) on 16 vCPUs, summing to 2.8 h.", "The learned potential PET-OMat, finite-difference Hessian to precondition DFT's relaxation, 14 runs: from 9 s to 13 s (both of those: 8 atoms) on 4 vCPUs, summing to 2.4 min.", "VASP, LAK relaxation, 8 runs (8 atoms, spin-polarised): from 13 min (144 k-points, 4 steps) to 40 min (144 k-points, 14 steps) on 16 vCPUs, summing to 2.9 h.", "VASP, LAK relaxation, 6 runs (spin-polarised): from 12 min (8 atoms, 324 k-points, 5 steps) to 57 min (16 atoms, 80 k-points, 6 steps) on 32 vCPUs, summing to 4.2 h.", "VASP, LAK single point with band energies (4 atoms, 1,568 k-points, bands at 2,040 k-points, spin-polarised): 43 min on 16 vCPUs (Intel Xeon).", "Together these used 244 vCPU-hours."]}}